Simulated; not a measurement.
{"material": "amorphous Si₀.₉Ba₀.₁O₁.₉ on 4H-SiC", "family": "amorphous insulators on GaN and silicon carbide", "design": {"channel": "4H-SiC", "host": "Si", "guest": "Ba", "share": 0.1, "nitrogen": 0}, "what": "one periodic stack of amorphous Si₀.₉Ba₀.₁O₁.₉ and 4H-SiC(0001), with two interfaces", "formula": "Ba4C120H24O82Si153", "method": "Quenched from the melt with the learned potential PET-MAD, and partly relaxed in r²SCAN with the channel's inner planes held. The barriers use this stack's line-up, HSE06 edges for the channel, and dielectric-dependent PBE0 edges for the vibrating glass. The channel is two mirrored halves, whose backs are capped with hydrogen and face each other across a gap.", "check_against_measurements": {"summary": "Barriers for holes were compared with 18 photoemission values from three groups, mostly of simple oxides on GaN. A change of insulator within one group's values was 0.63 eV off, against 1.03 eV for predicting no change, but among the metal oxides alone it was hardly better than predicting no change. Barriers for electrons failed the same check (1.6 eV off, no better than no change), and oxynitrides, the interface's own dipole and the other properties are unchecked.", "properties": {"barrier for holes": {"bar": "missed, with an error in a change of 0.63 eV, where 0.5 was allowed and predicting no change gives 1.03", "least_change_taken_as_resolved": "0.65 eV"}}, "failed": {"barrier for electrons": "an error in a change of 1.63 eV, against a bar of 0.50 and 1.60 for predicting no change"}}, "known_limit": "Against 12 measured cases on GaN and SiC, ten of this method's conduction edges were within about 0.8 eV, as often high as low. MgO's was about 3 eV too low, and that of an oxide of Al and Ti 1.5 eV too high. So a change in the barrier for electrons between insulators was no better than predicting none.", "caveats": ["By our own rule, a cell is partly crystallised if its cations' strongest Bragg peak is over half a perfect crystal's. Glassy ones have 0.15 to 0.4 of it, and some lie between.", "The hybrid's gaps of these glasses can miss those of real films by about 2 eV either way. Silica's is 9.9 eV against a measured 8.9 (Afanas'ev and Stesmans, 2000), and MgO's barriers on GaN are 2.3 eV for holes and 0.1 for electrons, against a measured 1.2 and 2.8 (Supardan and colleagues, 2019)."], "against_photoemission": "This very pair wasn't compared. In the check's SiO₂ on 4H-SiC, the insulator's conduction edge over the channel's valence edge is 0.13 eV above one group's measured value, and the barrier for holes is 0.88 eV above one group's measured value. This design may miss by another amount.", "quench_ps": 13.8, "partly_crystallised": false, "strongest_bragg_peak_of_the_cations": 0.235, "barriers_ev": {"electrons": 2.456, "holes": 2.685}, "r2scan_gap_at_one_k_point_ev": 2.656, "largest_force_left_ev_angstrom": 0.079, "structure_from_learned_potential": {"lattice_angstrom": [[9.228, 5.328, 0.0], [-9.228, 5.328, 0.0], [0.0, 0.0, 46.495]], "sites_fractional": [["Si", 0.0022, 0.5047, 0.5879], ["Si", 0.1653, 0.8414, 0.5903], ["Si", 0.9993, 0.0034, 0.5885], ["Si", 0.1667, 0.341, 0.5899], ["Si", 0.3327, 0.6692, 0.5886], ["Si", 0.3324, 0.1699, 0.5883], ["Si", 0.5018, 0.5033, 0.5882], ["Si", 0.6665, 0.8308, 0.5901], ["Si", 0.4942, 0.9993, 0.5909], ["Si", 0.6709, 0.332, 0.5911], ["Si", 0.8318, 0.6684, 0.5882], ["Si", 0.835, 0.1709, 0.5888], ["C", 0.1677, 0.6744, 0.5758], ["C", 0.3326, 0.0025, 0.5756], ["C", 0.166, 0.1727, 0.5758], ["C", 0.3341, 0.5025, 0.5755], ["C", 0.501, 0.8359, 0.5773], ["C", 0.5035, 0.3348, 0.5771], ["C", 0.6668, 0.6686, 0.5742], ["C", 0.8316, 0.001, 0.5768], ["C", 0.6639, 0.1645, 0.5765], ["C", 0.8328, 0.5005, 0.5764], ["C", 0.9988, 0.8357, 0.5756], ["C", 0.0005, 0.3366, 0.5749], ["Si", 0.1668, 0.6686, 0.5352], ["Si", 0.3332, 1.0, 0.5352], ["Si", 0.1664, 0.1681, 0.5352], ["Si", 0.3332, 0.5002, 0.5351], ["Si", 0.5003, 0.8339, 0.5358], ["Si", 0.5011, 0.3334, 0.5356], ["Si", 0.6666, 0.6672, 0.5346], ["Si", 0.8328, 0.9998, 0.5355], ["Si", 0.6656, 0.166, 0.5356], ["Si", 0.8328, 0.4996, 0.5354], ["Si", 1.0, 0.8336, 0.5351], ["Si", 0.0003, 0.3337, 0.5349], ["C", 0.1667, 0.5, 0.5218], ["C", 0.3333, 0.8333, 0.5218], ["C", 0.1667, 1.0, 0.5218], ["C", 0.3333, 0.3333, 0.5218], ["C", 0.5, 0.6667, 0.5218], ["C", 0.5, 0.1667, 0.5218], ["C", 0.6667, 0.5, 0.5218], ["C", 0.8333, 0.8333, 0.5218], ["C", 0.6667, 1.0, 0.5218], ["C", 0.8333, 0.3333, 0.5218], ["C", 0.0, 0.6667, 0.5218], ["C", 0.0, 0.1667, 0.5218], ["Si", 0.1667, 0.5, 0.4811], ["Si", 0.3333, 0.8333, 0.4811], ["Si", 0.1667, 1.0, 0.4811], ["Si", 0.3333, 0.3333, 0.4811], ["Si", 0.5, 0.6667, 0.4811], ["Si", 0.5, 0.1667, 0.4811], ["Si", 0.6667, 0.5, 0.4811], ["Si", 0.8333, 0.8333, 0.4811], ["Si", 0.6667, 1.0, 0.4811], ["Si", 0.8333, 0.3333, 0.4811], ["Si", 0.0, 0.6667, 0.4811], ["Si", 0.0, 0.1667, 0.4811], ["C", 0.1667, 0.6667, 0.4675], ["C", 0.3333, 0.0, 0.4675], ["C", 0.1667, 0.1667, 0.4675], ["C", 0.3333, 0.5, 0.4675], ["C", 0.5, 0.8333, 0.4675], ["C", 0.5, 0.3333, 0.4675], ["C", 0.6667, 0.6667, 0.4675], ["C", 0.8333, 0.0, 0.4675], ["C", 0.6667, 0.1667, 0.4675], ["C", 0.8333, 0.5, 0.4675], ["C", 0.0, 0.8333, 0.4675], ["C", 0.0, 0.3333, 0.4675], ["Si", 0.1667, 0.6667, 0.4269], ["Si", 0.3333, 0.0, 0.4269], ["Si", 0.1667, 0.1667, 0.4269], ["Si", 0.3333, 0.5, 0.4269], ["Si", 0.5, 0.8333, 0.4269], ["Si", 0.5, 0.3333, 0.4269], ["Si", 0.6667, 0.6667, 0.4269], ["Si", 0.8333, 0.0, 0.4269], ["Si", 0.6667, 0.1667, 0.4269], ["Si", 0.8333, 0.5, 0.4269], ["Si", 0.0, 0.8333, 0.4269], ["Si", 0.0, 0.3333, 0.4269], ["C", 1.0, 0.5, 0.4135], ["C", 0.1667, 0.8333, 0.4135], ["C", 0.0, 0.0, 0.4135], ["C", 0.1667, 0.3333, 0.4135], ["C", 0.3333, 0.6667, 0.4135], ["C", 0.3333, 0.1667, 0.4135], ["C", 0.5, 0.5, 0.4135], ["C", 0.6667, 0.8333, 0.4135], ["C", 0.5, 1.0, 0.4135], ["C", 0.6667, 0.3333, 0.4135], ["C", 0.8333, 0.6667, 0.4135], ["C", 0.8333, 0.1667, 0.4135], ["Si", 1.0, 0.5, 0.3728], ["Si", 0.1667, 0.8333, 0.3728], ["Si", 0.0, 0.0, 0.3728], ["Si", 0.1667, 0.3333, 0.3728], ["Si", 0.3333, 0.6667, 0.3728], ["Si", 0.3333, 0.1667, 0.3728], ["Si", 0.5, 0.5, 0.3728], ["Si", 0.6667, 0.8333, 0.3728], ["Si", 0.5, 1.0, 0.3728], ["Si", 0.6667, 0.3333, 0.3728], ["Si", 0.8333, 0.6667, 0.3728], ["Si", 0.8333, 0.1667, 0.3728], ["C", 0.1667, 0.6667, 0.3592], ["C", 0.3333, 0.0, 0.3592], ["C", 0.1667, 0.1667, 0.3592], ["C", 0.3333, 0.5, 0.3592], ["C", 0.5, 0.8333, 0.3592], ["C", 0.5, 0.3333, 0.3592], ["C", 0.6667, 0.6667, 0.3592], ["C", 0.8333, 0.0, 0.3592], ["C", 0.6667, 0.1667, 0.3592], ["C", 0.8333, 0.5, 0.3592], ["C", 0.0, 0.8333, 0.3592], ["C", 0.0, 0.3333, 0.3592], ["H", 0.1667, 0.6667, 0.3362], ["H", 0.3333, 0.0, 0.3362], ["H", 0.1667, 0.1667, 0.3362], ["H", 0.3333, 0.5, 0.3362], ["H", 0.5, 0.8333, 0.3362], ["H", 0.5, 0.3333, 0.3362], ["H", 0.6667, 0.6667, 0.3362], ["H", 0.8333, 0.0, 0.3362], ["H", 0.6667, 0.1667, 0.3362], ["H", 0.8333, 0.5, 0.3362], ["H", 0.0, 0.8333, 0.3362], ["H", 0.0, 0.3333, 0.3362], ["Si", 0.0005, 0.5061, 0.0011], ["Si", 0.1678, 0.8321, 0.9989], ["Si", 0.0059, 0.0116, 0.9994], ["Si", 0.1621, 0.3355, 0.0005], ["Si", 0.3296, 0.6687, 0.001], ["Si", 0.3331, 0.1639, 0.0009], ["Si", 0.5004, 0.5088, 0.9989], ["Si", 0.6661, 0.8419, 0.0002], ["Si", 0.5015, 0.0025, 0.0001], ["Si", 0.6623, 0.3374, 0.0004], ["Si", 0.8277, 0.6738, 0.9974], ["Si", 0.8357, 0.1803, 0.9999], ["C", 0.1655, 0.6696, 0.0152], ["C", 0.3333, 0.998, 0.0138], ["C", 0.17, 0.1723, 0.0141], ["C", 0.3321, 0.5021, 0.0127], ["C", 0.4986, 0.8356, 0.0139], ["C", 0.4968, 0.3382, 0.0131], ["C", 0.6659, 0.6737, 0.0133], ["C", 0.8355, 0.0088, 0.0124], ["C", 0.6656, 0.1714, 0.0135], ["C", 0.831, 0.5063, 0.0122], ["C", 0.9999, 0.8376, 0.0108], ["C", 0.9999, 0.3398, 0.0148], ["Si", 0.1666, 0.6674, 0.0548], ["Si", 0.3331, 0.9988, 0.0542], ["Si", 0.1674, 0.1676, 0.0543], ["Si", 0.3332, 0.5001, 0.0539], ["Si", 0.4995, 0.8336, 0.0544], ["Si", 0.4992, 0.3344, 0.054], ["Si", 0.6667, 0.6679, 0.0539], ["Si", 0.8339, 0.0017, 0.0537], ["Si", 0.6665, 0.1674, 0.0542], ["Si", 0.8329, 0.5016, 0.0536], ["Si", 0.9998, 0.8337, 0.0531], ["Si", 0.9999, 0.3343, 0.0547], ["C", 0.1667, 0.5, 0.0676], ["C", 0.3333, 0.8333, 0.0676], ["C", 0.1667, 1.0, 0.0676], ["C", 0.3333, 0.3333, 0.0676], ["C", 0.5, 0.6667, 0.0676], ["C", 0.5, 0.1667, 0.0676], ["C", 0.6667, 0.5, 0.0676], ["C", 0.8333, 0.8333, 0.0676], ["C", 0.6667, 1.0, 0.0676], ["C", 0.8333, 0.3333, 0.0676], ["C", 0.0, 0.6667, 0.0676], ["C", 0.0, 0.1667, 0.0676], ["Si", 0.1667, 0.5, 0.1083], ["Si", 0.3333, 0.8333, 0.1083], ["Si", 0.1667, 1.0, 0.1083], ["Si", 0.3333, 0.3333, 0.1083], ["Si", 0.5, 0.6667, 0.1083], ["Si", 0.5, 0.1667, 0.1083], ["Si", 0.6667, 0.5, 0.1083], ["Si", 0.8333, 0.8333, 0.1083], ["Si", 0.6667, 1.0, 0.1083], ["Si", 0.8333, 0.3333, 0.1083], ["Si", 0.0, 0.6667, 0.1083], ["Si", 0.0, 0.1667, 0.1083], ["C", 0.1667, 0.6667, 0.1219], ["C", 0.3333, 0.0, 0.1219], ["C", 0.1667, 0.1667, 0.1219], ["C", 0.3333, 0.5, 0.1219], ["C", 0.5, 0.8333, 0.1219], ["C", 0.5, 0.3333, 0.1219], ["C", 0.6667, 0.6667, 0.1219], ["C", 0.8333, 0.0, 0.1219], ["C", 0.6667, 0.1667, 0.1219], ["C", 0.8333, 0.5, 0.1219], ["C", 0.0, 0.8333, 0.1219], ["C", 0.0, 0.3333, 0.1219], ["Si", 0.1667, 0.6667, 0.1625], ["Si", 0.3333, 0.0, 0.1625], ["Si", 0.1667, 0.1667, 0.1625], ["Si", 0.3333, 0.5, 0.1625], ["Si", 0.5, 0.8333, 0.1625], ["Si", 0.5, 0.3333, 0.1625], ["Si", 0.6667, 0.6667, 0.1625], ["Si", 0.8333, 0.0, 0.1625], ["Si", 0.6667, 0.1667, 0.1625], ["Si", 0.8333, 0.5, 0.1625], ["Si", 0.0, 0.8333, 0.1625], ["Si", 0.0, 0.3333, 0.1625], ["C", 1.0, 0.5, 0.1759], ["C", 0.1667, 0.8333, 0.1759], ["C", 0.0, 0.0, 0.1759], ["C", 0.1667, 0.3333, 0.1759], ["C", 0.3333, 0.6667, 0.1759], ["C", 0.3333, 0.1667, 0.1759], ["C", 0.5, 0.5, 0.1759], ["C", 0.6667, 0.8333, 0.1759], ["C", 0.5, 1.0, 0.1759], ["C", 0.6667, 0.3333, 0.1759], ["C", 0.8333, 0.6667, 0.1759], ["C", 0.8333, 0.1667, 0.1759], ["Si", 1.0, 0.5, 0.2166], ["Si", 0.1667, 0.8333, 0.2166], ["Si", 0.0, 0.0, 0.2166], ["Si", 0.1667, 0.3333, 0.2166], ["Si", 0.3333, 0.6667, 0.2166], ["Si", 0.3333, 0.1667, 0.2166], ["Si", 0.5, 0.5, 0.2166], ["Si", 0.6667, 0.8333, 0.2166], ["Si", 0.5, 1.0, 0.2166], ["Si", 0.6667, 0.3333, 0.2166], ["Si", 0.8333, 0.6667, 0.2166], ["Si", 0.8333, 0.1667, 0.2166], ["C", 0.1667, 0.6667, 0.2302], ["C", 0.3333, 0.0, 0.2302], ["C", 0.1667, 0.1667, 0.2302], ["C", 0.3333, 0.5, 0.2302], ["C", 0.5, 0.8333, 0.2302], ["C", 0.5, 0.3333, 0.2302], ["C", 0.6667, 0.6667, 0.2302], ["C", 0.8333, 0.0, 0.2302], ["C", 0.6667, 0.1667, 0.2302], ["C", 0.8333, 0.5, 0.2302], ["C", 0.0, 0.8333, 0.2302], ["C", 0.0, 0.3333, 0.2302], ["H", 0.1667, 0.6667, 0.2532], ["H", 0.3333, 0.0, 0.2532], ["H", 0.1667, 0.1667, 0.2532], ["H", 0.3333, 0.5, 0.2532], ["H", 0.5, 0.8333, 0.2532], ["H", 0.5, 0.3333, 0.2532], ["H", 0.6667, 0.6667, 0.2532], ["H", 0.8333, 0.0, 0.2532], ["H", 0.6667, 0.1667, 0.2532], ["H", 0.8333, 0.5, 0.2532], ["H", 0.0, 0.8333, 0.2532], ["H", 0.0, 0.3333, 0.2532], ["Si", 0.066, 0.7388, 0.7917], ["O", 0.4383, 0.8638, 0.8326], ["Si", 0.112, 0.0338, 0.7993], ["O", 0.436, 0.6178, 0.6825], ["O", 0.6374, 0.8982, 0.8725], ["O", 0.7943, 0.2335, 0.725], ["Si", 0.4896, 0.0112, 0.661], ["Si", 0.2969, 0.2309, 0.8492], ["Si", 0.3341, 0.1867, 0.6843], ["O", 0.2194, 0.7376, 0.7944], ["O", 0.7491, 0.3061, 0.9187], ["O", 0.7282, 0.0571, 0.924], ["O", 0.4699, 0.9881, 0.6262], ["O", 0.4564, 0.7636, 0.7798], ["O", 0.6646, 0.6223, 0.6706], ["O", 0.1328, 0.3225, 0.9658], ["Si", 0.1303, 0.623, 0.698], ["O", 0.7088, 0.965, 0.8181], ["O", 0.3122, 0.6553, 0.6235], ["O", 0.6577, 0.8544, 0.965], ["O", 0.1644, 0.553, 0.6702], ["O", 0.8437, 0.1868, 0.6237], ["O", 0.0156, 0.0091, 0.6237], ["O", 0.6528, 0.4893, 0.9212], ["O", 0.1567, 0.4676, 0.8725], ["O", 0.9449, 0.58, 0.8047], ["O", 0.304, 0.5865, 0.8239], ["O", 0.0103, 0.4849, 0.7167], ["Si", 0.5675, 0.2258, 0.834], ["O", 0.8785, 0.3512, 0.6706], ["O", 0.1624, 0.8739, 0.6255], ["Si", 0.6671, 0.6559, 0.6369], ["O", 0.4838, 0.8274, 0.9205], ["Si", 0.5251, 0.309, 0.7738], ["O", 0.9904, 0.334, 0.9158], ["Si", 0.0513, 0.4863, 0.8961], ["Si", 0.5981, 0.9383, 0.944], ["O", 0.5019, 0.1997, 0.8011], ["Si", 0.5149, 0.522, 0.6907], ["O", 0.1013, 0.7533, 0.696], ["Si", 0.1655, 0.6561, 0.9514], ["O", 0.6465, 0.3378, 0.966], ["O", 0.1582, 0.6221, 0.918], ["Ba", 0.8277, 0.6945, 0.7235], ["O", 0.1709, 0.8047, 0.9639], ["Ba", 0.801, 0.6349, 0.8671], ["O", 0.1713, 0.0642, 0.7658], ["O", 0.7179, 0.3819, 0.8304], ["O", 0.0177, 0.5235, 0.9662], ["Ba", 0.2854, 0.9238, 0.7349], ["O", 0.3096, 0.6628, 0.966], ["O", 0.5608, 0.2253, 0.7484], ["Si", 0.7934, 0.8865, 0.8039], ["Ba", 0.1105, 0.454, 0.7661], ["Si", 0.8452, 0.377, 0.7039], ["O", 0.448, 0.2294, 0.8543], ["Si", 0.5958, 0.868, 0.7595], ["O", 0.1749, 0.0747, 0.67], ["Si", 0.6545, 0.6162, 0.9413], ["O", 0.6671, 0.8031, 0.6253], ["O", 0.4353, 0.638, 0.8767], ["O", 0.1453, 0.2828, 0.7416], ["O", 0.6193, 0.1191, 0.8467], ["O", 0.5529, 0.5393, 0.7232], ["Si", 0.551, 0.7697, 0.8961], ["Si", 0.36, 0.742, 0.8086], ["Si", 0.3061, 0.5233, 0.8565], ["O", 0.2312, 0.1668, 0.8177], ["O", 0.031, 0.0454, 0.9651], ["Si", 0.434, 0.7423, 0.701], ["O", 0.3446, 0.3994, 0.8492], ["O", 0.3886, 0.3255, 0.7666], ["O", 0.7477, 0.4462, 0.7065], ["O", 0.2704, 0.2632, 0.9317], ["O", 0.2999, 0.1681, 0.7187], ["Si", 0.6992, 0.2018, 0.7536], ["O", 0.3336, 0.1282, 0.9671], ["O", 0.4169, 0.3569, 0.677], ["O", 0.478, 0.2047, 0.9193], ["O", 0.3111, 0.1565, 0.6231], ["O", 0.9585, 0.0259, 0.8005], ["O", 0.0955, 0.8806, 0.8097], ["O", 0.8054, 0.3177, 0.7794], ["O", 0.5566, 0.8253, 0.7258], ["Si", 0.8349, 0.2292, 0.9306], ["O", 0.8441, 0.2134, 0.9655], ["Si", 0.3197, 0.1422, 0.9327], ["O", 0.6601, 0.1113, 0.6652], ["Si", 0.0747, 0.02, 0.896], ["O", 0.8133, 0.6656, 0.6232], ["O", 0.0107, 0.1062, 0.9155], ["Si", 0.1624, 0.0214, 0.6371], ["O", 0.9406, 0.5167, 0.8804], ["O", 0.5194, 0.0012, 0.9648], ["O", 0.039, 0.7446, 0.7587], ["O", 0.7733, 0.7463, 0.8182], ["O", 0.7349, 0.8581, 0.7692], ["Si", 0.6286, 0.3337, 0.9316], ["Si", 0.6061, 0.9619, 0.8436], ["O", 0.5212, 0.5194, 0.623], ["Si", 0.1661, 0.5184, 0.6372], ["O", 0.6901, 0.3185, 0.6263], ["Si", 0.7705, 0.2492, 0.646], ["O", 0.42, 0.0994, 0.6768], ["O", 0.4353, 0.8647, 0.6797], ["O", 0.0207, 0.5093, 0.6228], ["O", 0.6258, 0.0334, 0.7627], ["O", 0.2791, 0.6751, 0.7185], ["O", 0.1676, 0.3728, 0.6251], ["O", 0.7999, 0.6797, 0.9621], ["O", 0.1783, 0.1429, 0.8724], ["O", 0.5165, 0.5354, 0.9636], ["Si", 0.2455, 0.2187, 0.7473], ["O", 0.672, 0.464, 0.7802], ["Si", 0.1043, 0.1907, 0.9438], ["Si", 0.7884, 0.441, 0.799], ["O", 0.1954, 0.0028, 0.9163], ["O", 0.6473, 0.716, 0.9148], ["O", 0.9561, 0.8774, 0.8824]]}, "structure_after_r2scan": {"lattice_angstrom": [[9.228, 5.328, 0.0], [-9.228, 5.328, 0.0], [0.0, 0.0, 46.495]], "sites_fractional": [["Si", 0.0018, 0.5011, 0.5881], ["Si", 0.1649, 0.8376, 0.59], ["Si", 0.9991, 0.0004, 0.5885], ["Si", 0.1662, 0.3364, 0.5894], ["Si", 0.3321, 0.6654, 0.5889], ["Si", 0.3323, 0.1666, 0.5883], ["Si", 0.5013, 0.4997, 0.5883], ["Si", 0.6664, 0.8268, 0.5906], ["Si", 0.494, 0.9948, 0.5908], ["Si", 0.6703, 0.3284, 0.5913], ["Si", 0.8321, 0.6653, 0.5883], ["Si", 0.8344, 0.1676, 0.5889], ["C", 0.1673, 0.6711, 0.5759], ["C", 0.333, 0.9997, 0.5757], ["C", 0.166, 0.1692, 0.5756], ["C", 0.3343, 0.4996, 0.5755], ["C", 0.5009, 0.832, 0.5775], ["C", 0.503, 0.3318, 0.5773], ["C", 0.6667, 0.6654, 0.5744], ["C", 0.831, 0.998, 0.5771], ["C", 0.6634, 0.1614, 0.5766], ["C", 0.8328, 0.4976, 0.5766], ["C", 0.9983, 0.8327, 0.5755], ["C", 0.9997, 0.3332, 0.5749], ["Si", 0.1668, 0.6682, 0.5353], ["Si", 0.3334, 0.9995, 0.5353], ["Si", 0.1664, 0.1676, 0.5352], ["Si", 0.3335, 0.4997, 0.5351], ["Si", 0.5004, 0.8331, 0.5359], ["Si", 0.501, 0.3328, 0.5357], ["Si", 0.6666, 0.6668, 0.5347], ["Si", 0.8325, 0.9991, 0.5356], ["Si", 0.6654, 0.1654, 0.5357], ["Si", 0.8329, 0.499, 0.5355], ["Si", 0.9998, 0.833, 0.5351], ["Si", 0.0001, 0.3331, 0.5349], ["C", 0.1667, 0.5, 0.5218], ["C", 0.3333, 0.8333, 0.5218], ["C", 0.1667, 1.0, 0.5218], ["C", 0.3333, 0.3333, 0.5218], ["C", 0.5, 0.6667, 0.5218], ["C", 0.5, 0.1667, 0.5218], ["C", 0.6667, 0.5, 0.5218], ["C", 0.8333, 0.8333, 0.5218], ["C", 0.6667, 1.0, 0.5218], ["C", 0.8333, 0.3333, 0.5218], ["C", 0.0, 0.6667, 0.5218], ["C", 0.0, 0.1667, 0.5218], ["Si", 0.1667, 0.5, 0.4811], ["Si", 0.3333, 0.8333, 0.4811], ["Si", 0.1667, 1.0, 0.4811], ["Si", 0.3333, 0.3333, 0.4811], ["Si", 0.5, 0.6667, 0.4811], ["Si", 0.5, 0.1667, 0.4811], ["Si", 0.6667, 0.5, 0.4811], ["Si", 0.8333, 0.8333, 0.4811], ["Si", 0.6667, 1.0, 0.4811], ["Si", 0.8333, 0.3333, 0.4811], ["Si", 0.0, 0.6667, 0.4811], ["Si", 0.0, 0.1667, 0.4811], ["C", 0.1667, 0.6667, 0.4675], ["C", 0.3333, 0.0, 0.4675], ["C", 0.1667, 0.1667, 0.4675], ["C", 0.3333, 0.5, 0.4675], ["C", 0.5, 0.8333, 0.4675], ["C", 0.5, 0.3333, 0.4675], ["C", 0.6667, 0.6667, 0.4675], ["C", 0.8333, 0.0, 0.4675], ["C", 0.6667, 0.1667, 0.4675], ["C", 0.8333, 0.5, 0.4675], ["C", 0.0, 0.8333, 0.4675], ["C", 0.0, 0.3333, 0.4675], ["Si", 0.1667, 0.6667, 0.4269], ["Si", 0.3333, 0.0, 0.4269], ["Si", 0.1667, 0.1667, 0.4269], ["Si", 0.3333, 0.5, 0.4269], ["Si", 0.5, 0.8333, 0.4269], ["Si", 0.5, 0.3333, 0.4269], ["Si", 0.6667, 0.6667, 0.4269], ["Si", 0.8333, 0.0, 0.4269], ["Si", 0.6667, 0.1667, 0.4269], ["Si", 0.8333, 0.5, 0.4269], ["Si", 0.0, 0.8333, 0.4269], ["Si", 0.0, 0.3333, 0.4269], ["C", 1.0, 0.5, 0.4135], ["C", 0.1667, 0.8333, 0.4135], ["C", 0.0, 0.0, 0.4135], ["C", 0.1667, 0.3333, 0.4135], ["C", 0.3333, 0.6667, 0.4135], ["C", 0.3333, 0.1667, 0.4135], ["C", 0.5, 0.5, 0.4135], ["C", 0.6667, 0.8333, 0.4135], ["C", 0.5, 1.0, 0.4135], ["C", 0.6667, 0.3333, 0.4135], ["C", 0.8333, 0.6667, 0.4135], ["C", 0.8333, 0.1667, 0.4135], ["Si", 1.0, 0.5, 0.3728], ["Si", 0.1667, 0.8333, 0.3728], ["Si", 0.0, 0.0, 0.3728], ["Si", 0.1667, 0.3333, 0.3728], ["Si", 0.3333, 0.6667, 0.3728], ["Si", 0.3333, 0.1667, 0.3728], ["Si", 0.5, 0.5, 0.3728], ["Si", 0.6667, 0.8333, 0.3728], ["Si", 0.5, 1.0, 0.3728], ["Si", 0.6667, 0.3333, 0.3728], ["Si", 0.8333, 0.6667, 0.3728], ["Si", 0.8333, 0.1667, 0.3728], ["C", 0.1667, 0.6667, 0.3592], ["C", 0.3333, 0.0, 0.3592], ["C", 0.1667, 0.1667, 0.3592], ["C", 0.3333, 0.5, 0.3592], ["C", 0.5, 0.8333, 0.3592], ["C", 0.5, 0.3333, 0.3592], ["C", 0.6667, 0.6667, 0.3592], ["C", 0.8333, 0.0, 0.3592], ["C", 0.6667, 0.1667, 0.3592], ["C", 0.8333, 0.5, 0.3592], ["C", 0.0, 0.8333, 0.3592], ["C", 0.0, 0.3333, 0.3592], ["H", 0.1667, 0.6667, 0.3362], ["H", 0.3333, 0.0, 0.3362], ["H", 0.1667, 0.1667, 0.3362], ["H", 0.3333, 0.5, 0.3362], ["H", 0.5, 0.8333, 0.3362], ["H", 0.5, 0.3333, 0.3362], ["H", 0.6667, 0.6667, 0.3362], ["H", 0.8333, 0.0, 0.3362], ["H", 0.6667, 0.1667, 0.3362], ["H", 0.8333, 0.5, 0.3362], ["H", 0.0, 0.8333, 0.3362], ["H", 0.0, 0.3333, 0.3362], ["Si", 0.9999, 0.5016, 0.0014], ["Si", 0.1667, 0.8281, 0.9989], ["Si", 0.0058, 0.0081, 0.9993], ["Si", 0.1626, 0.3314, 0.0001], ["Si", 0.3295, 0.665, 0.001], ["Si", 0.3338, 0.1626, 0.0011], ["Si", 0.5019, 0.5052, 0.9993], ["Si", 0.6659, 0.8382, 0.0005], ["Si", 0.501, 0.9985, 0.9998], ["Si", 0.6631, 0.3334, 0.0009], ["Si", 0.8293, 0.6699, 0.9985], ["Si", 0.8355, 0.175, 0.0002], ["C", 0.1654, 0.6663, 0.0152], ["C", 0.3331, 0.9955, 0.0134], ["C", 0.1701, 0.1692, 0.0142], ["C", 0.3326, 0.4989, 0.0125], ["C", 0.498, 0.8323, 0.0139], ["C", 0.4981, 0.3355, 0.0133], ["C", 0.6666, 0.671, 0.0135], ["C", 0.8356, 0.005, 0.0125], ["C", 0.6655, 0.1674, 0.0135], ["C", 0.8313, 0.5025, 0.0126], ["C", 0.0004, 0.8352, 0.0111], ["C", 0.0003, 0.3359, 0.0145], ["Si", 0.1666, 0.6668, 0.0547], ["Si", 0.3331, 0.9981, 0.054], ["Si", 0.1674, 0.1673, 0.0543], ["Si", 0.3331, 0.4993, 0.0537], ["Si", 0.4992, 0.833, 0.0542], ["Si", 0.4992, 0.3339, 0.054], ["Si", 0.6666, 0.6674, 0.054], ["Si", 0.834, 0.0011, 0.0537], ["Si", 0.6663, 0.1665, 0.0541], ["Si", 0.833, 0.5008, 0.0538], ["Si", 0.0001, 0.8335, 0.0531], ["Si", 0.0001, 0.3337, 0.0545], ["C", 0.1667, 0.5, 0.0676], ["C", 0.3333, 0.8333, 0.0676], ["C", 0.1667, 1.0, 0.0676], ["C", 0.3333, 0.3333, 0.0676], ["C", 0.5, 0.6667, 0.0676], ["C", 0.5, 0.1667, 0.0676], ["C", 0.6667, 0.5, 0.0676], ["C", 0.8333, 0.8333, 0.0676], ["C", 0.6667, 1.0, 0.0676], ["C", 0.8333, 0.3333, 0.0676], ["C", 0.0, 0.6667, 0.0676], ["C", 0.0, 0.1667, 0.0676], ["Si", 0.1667, 0.5, 0.1083], ["Si", 0.3333, 0.8333, 0.1083], ["Si", 0.1667, 1.0, 0.1083], ["Si", 0.3333, 0.3333, 0.1083], ["Si", 0.5, 0.6667, 0.1083], ["Si", 0.5, 0.1667, 0.1083], ["Si", 0.6667, 0.5, 0.1083], ["Si", 0.8333, 0.8333, 0.1083], ["Si", 0.6667, 1.0, 0.1083], ["Si", 0.8333, 0.3333, 0.1083], ["Si", 0.0, 0.6667, 0.1083], ["Si", 0.0, 0.1667, 0.1083], ["C", 0.1667, 0.6667, 0.1219], ["C", 0.3333, 0.0, 0.1219], ["C", 0.1667, 0.1667, 0.1219], ["C", 0.3333, 0.5, 0.1219], ["C", 0.5, 0.8333, 0.1219], ["C", 0.5, 0.3333, 0.1219], ["C", 0.6667, 0.6667, 0.1219], ["C", 0.8333, 0.0, 0.1219], ["C", 0.6667, 0.1667, 0.1219], ["C", 0.8333, 0.5, 0.1219], ["C", 0.0, 0.8333, 0.1219], ["C", 0.0, 0.3333, 0.1219], ["Si", 0.1667, 0.6667, 0.1625], ["Si", 0.3333, 0.0, 0.1625], ["Si", 0.1667, 0.1667, 0.1625], ["Si", 0.3333, 0.5, 0.1625], ["Si", 0.5, 0.8333, 0.1625], ["Si", 0.5, 0.3333, 0.1625], ["Si", 0.6667, 0.6667, 0.1625], ["Si", 0.8333, 0.0, 0.1625], ["Si", 0.6667, 0.1667, 0.1625], ["Si", 0.8333, 0.5, 0.1625], ["Si", 0.0, 0.8333, 0.1625], ["Si", 0.0, 0.3333, 0.1625], ["C", 1.0, 0.5, 0.1759], ["C", 0.1667, 0.8333, 0.1759], ["C", 0.0, 0.0, 0.1759], ["C", 0.1667, 0.3333, 0.1759], ["C", 0.3333, 0.6667, 0.1759], ["C", 0.3333, 0.1667, 0.1759], ["C", 0.5, 0.5, 0.1759], ["C", 0.6667, 0.8333, 0.1759], ["C", 0.5, 1.0, 0.1759], ["C", 0.6667, 0.3333, 0.1759], ["C", 0.8333, 0.6667, 0.1759], ["C", 0.8333, 0.1667, 0.1759], ["Si", 1.0, 0.5, 0.2166], ["Si", 0.1667, 0.8333, 0.2166], ["Si", 0.0, 0.0, 0.2166], ["Si", 0.1667, 0.3333, 0.2166], ["Si", 0.3333, 0.6667, 0.2166], ["Si", 0.3333, 0.1667, 0.2166], ["Si", 0.5, 0.5, 0.2166], ["Si", 0.6667, 0.8333, 0.2166], ["Si", 0.5, 1.0, 0.2166], ["Si", 0.6667, 0.3333, 0.2166], ["Si", 0.8333, 0.6667, 0.2166], ["Si", 0.8333, 0.1667, 0.2166], ["C", 0.1667, 0.6667, 0.2302], ["C", 0.3333, 0.0, 0.2302], ["C", 0.1667, 0.1667, 0.2302], ["C", 0.3333, 0.5, 0.2302], ["C", 0.5, 0.8333, 0.2302], ["C", 0.5, 0.3333, 0.2302], ["C", 0.6667, 0.6667, 0.2302], ["C", 0.8333, 0.0, 0.2302], ["C", 0.6667, 0.1667, 0.2302], ["C", 0.8333, 0.5, 0.2302], ["C", 0.0, 0.8333, 0.2302], ["C", 0.0, 0.3333, 0.2302], ["H", 0.1667, 0.6667, 0.2532], ["H", 0.3333, 0.0, 0.2532], ["H", 0.1667, 0.1667, 0.2532], ["H", 0.3333, 0.5, 0.2532], ["H", 0.5, 0.8333, 0.2532], ["H", 0.5, 0.3333, 0.2532], ["H", 0.6667, 0.6667, 0.2532], ["H", 0.8333, 0.0, 0.2532], ["H", 0.6667, 0.1667, 0.2532], ["H", 0.8333, 0.5, 0.2532], ["H", 0.0, 0.8333, 0.2532], ["H", 0.0, 0.3333, 0.2532], ["Si", 0.0726, 0.7036, 0.794], ["O", 0.4436, 0.8305, 0.834], ["Si", 0.1171, 0.0002, 0.7998], ["O", 0.4359, 0.5942, 0.6825], ["O", 0.6491, 0.8794, 0.8732], ["O", 0.7979, 0.2049, 0.7256], ["Si", 0.4884, 0.9917, 0.6608], ["Si", 0.2924, 0.1893, 0.8502], ["Si", 0.3331, 0.1653, 0.6848], ["O", 0.2125, 0.683, 0.8005], ["O", 0.7565, 0.3027, 0.9189], ["O", 0.7236, 0.0481, 0.9237], ["O", 0.4688, 0.9761, 0.6261], ["O", 0.453, 0.7336, 0.7805], ["O", 0.668, 0.6071, 0.6707], ["O", 0.1374, 0.3144, 0.9653], ["Si", 0.1292, 0.5971, 0.6986], ["O", 0.7103, 0.9225, 0.8183], ["O", 0.3103, 0.6478, 0.6238], ["O", 0.6574, 0.849, 0.9653], ["O", 0.1636, 0.5318, 0.6703], ["O", 0.841, 0.1805, 0.6239], ["O", 0.016, 0.006, 0.6237], ["O", 0.6608, 0.4828, 0.9217], ["O", 0.1784, 0.4494, 0.8761], ["O", 0.9397, 0.5484, 0.8059], ["O", 0.3284, 0.5522, 0.8262], ["O", 0.0139, 0.4564, 0.7173], ["Si", 0.564, 0.1893, 0.8337], ["O", 0.8734, 0.3384, 0.6714], ["O", 0.1613, 0.8684, 0.6253], ["Si", 0.6681, 0.6484, 0.6373], ["O", 0.487, 0.8116, 0.9198], ["Si", 0.5248, 0.2749, 0.7735], ["O", 0.9941, 0.3159, 0.9169], ["Si", 0.0617, 0.4677, 0.8963], ["Si", 0.5948, 0.9269, 0.9438], ["O", 0.4986, 0.1655, 0.8009], ["Si", 0.5197, 0.5035, 0.6909], ["O", 0.0976, 0.7258, 0.6974], ["Si", 0.1626, 0.6482, 0.9516], ["O", 0.6491, 0.3296, 0.9662], ["O", 0.154, 0.6076, 0.9183], ["Ba", 0.8324, 0.67, 0.7263], ["O", 0.1672, 0.7966, 0.9639], ["Ba", 0.8049, 0.6026, 0.8679], ["O", 0.1776, 0.0307, 0.7664], ["O", 0.7094, 0.3501, 0.8309], ["O", 0.0158, 0.5158, 0.9663], ["Ba", 0.2924, 0.8996, 0.7346], ["O", 0.3078, 0.6575, 0.966], ["O", 0.5603, 0.1877, 0.7488], ["Si", 0.7946, 0.8454, 0.8036], ["Ba", 0.1118, 0.4273, 0.7669], ["Si", 0.8458, 0.3518, 0.7056], ["O", 0.438, 0.1762, 0.8545], ["Si", 0.5948, 0.8347, 0.7603], ["O", 0.1741, 0.0639, 0.6699], ["Si", 0.663, 0.6082, 0.9425], ["O", 0.6673, 0.7964, 0.626], ["O", 0.4577, 0.6133, 0.8783], ["O", 0.1361, 0.2429, 0.7446], ["O", 0.6288, 0.0902, 0.8445], ["O", 0.5572, 0.5226, 0.7235], ["Si", 0.5624, 0.7539, 0.8972], ["Si", 0.3652, 0.7035, 0.8111], ["Si", 0.3243, 0.4934, 0.8595], ["O", 0.2308, 0.1408, 0.8176], ["O", 0.0304, 0.0405, 0.9649], ["Si", 0.4356, 0.7201, 0.7008], ["O", 0.3509, 0.3596, 0.8543], ["O", 0.3905, 0.2946, 0.7661], ["O", 0.7494, 0.4199, 0.7116], ["O", 0.2674, 0.2541, 0.929], ["O", 0.2958, 0.1402, 0.719], ["Si", 0.7026, 0.1699, 0.7544], ["O", 0.3381, 0.1349, 0.9671], ["O", 0.4236, 0.3361, 0.6782], ["O", 0.4823, 0.2005, 0.9194], ["O", 0.3102, 0.1513, 0.6232], ["O", 0.9593, 0.9831, 0.7997], ["O", 0.1088, 0.8513, 0.8108], ["O", 0.8048, 0.2863, 0.7804], ["O", 0.554, 0.7996, 0.7264], ["Si", 0.8342, 0.2178, 0.9309], ["O", 0.8433, 0.2026, 0.9656], ["Si", 0.3233, 0.1391, 0.9327], ["O", 0.657, 0.101, 0.6653], ["Si", 0.071, 0.9886, 0.898], ["O", 0.8146, 0.661, 0.6234], ["O", 0.0104, 0.0857, 0.9146], ["Si", 0.1618, 0.0155, 0.6367], ["O", 0.954, 0.4882, 0.877], ["O", 0.5158, 0.9913, 0.9642], ["O", 0.0561, 0.7103, 0.7604], ["O", 0.7801, 0.7071, 0.8179], ["O", 0.7292, 0.8148, 0.7695], ["Si", 0.6334, 0.3263, 0.9321], ["Si", 0.6132, 0.9317, 0.8435], ["O", 0.5218, 0.5138, 0.6233], ["Si", 0.1653, 0.5081, 0.6368], ["O", 0.6885, 0.3126, 0.6266], ["Si", 0.7665, 0.2405, 0.6462], ["O", 0.4104, 0.07, 0.6773], ["O", 0.442, 0.8456, 0.6795], ["O", 0.0209, 0.5031, 0.6231], ["O", 0.6358, 0.0033, 0.7641], ["O", 0.2805, 0.6515, 0.7182], ["O", 0.1667, 0.3638, 0.6246], ["O", 0.8061, 0.6722, 0.9631], ["O", 0.162, 0.0894, 0.8704], ["O", 0.5219, 0.5277, 0.9638], ["Si", 0.2432, 0.1856, 0.7484], ["O", 0.6703, 0.4301, 0.7801], ["Si", 0.1026, 0.1823, 0.9424], ["Si", 0.7851, 0.4093, 0.7998], ["O", 0.2029, 0.9918, 0.9179], ["O", 0.6624, 0.7132, 0.917], ["O", 0.9528, 0.8345, 0.8888]]}, "definitions": "The barrier for holes is the channel's valence edge less the insulator's, and that for electrons is the insulator's conduction edge less the channel's. By our own rule, the glass's valence edge passes over one filled level for every 20 anions, which in oxides usually puts it 0.2 to 0.7 eV under the highest, and with nitrogen can put it further. Its conduction edge passes over up to as many empty levels that are spread over fewer than ten atoms.", "run_times": ["r²SCAN and HSE06 on the channel's crystal (8 atoms): 8 s on 16 vCPUs (Intel Xeon).", "melt, quench and vibrations of the glass with PET-MAD, 6 runs (113 atoms): 2,093 to 2,197 s each on 4 vCPUs (AMD EPYC).", "r²SCAN relaxation of the glass in the DFT code, 6 runs (113 atoms): 228 to 357 s each on 16 vCPUs (AMD EPYC, Intel Xeon).", "levels of the glass in the DFT code, once with HSE06 and twice with dielectric-dependent PBE0, 6 runs (113 atoms): 229 to 503 s each on 16 vCPUs (AMD EPYC, Intel Xeon).", "melt and quench of the insulator on the channel with PET-MAD, 10 runs (287 atoms): 700 to 5,873 s each on 16 vCPUs (AMD EPYC, Intel Xeon).", "r²SCAN relaxation of the stack in the DFT code, 10 runs (383 atoms): 205 to 491 s each on 16 vCPUs (Intel Xeon)."]}